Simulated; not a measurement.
{"formula": "CaInF5", "space_group": "C2/c", "property": "point defect", "of": {"defect": "F vacancy", "site": ["F", "8f", 0.2397, 0.025, 0.6255]}, "method": {"name": "DD-RSH-CAM supercell at one k-point, with the atoms held where r²SCAN left them after a search in PBEsol, and corrected for its size", "program": "VASP 6.6.1, with our DFT code for the band gap and the permittivities, and pydefect 0.10.1 for the correction", "known_error": "Seven anion vacancies' levels were 0.2 eV from measured ones on average."}, "notes": ["Charges from +1 to −1 were calculated, in a supercell of 70 atoms whose images lie 10.4 Å apart. There, at one mean-value k-point, away from Γ, VASP relaxed nine defect structures with PBEsol, and then, with r²SCAN, the best at each charge that the defect held. A relaxation stops, often at its first step in the second functional, once it is predicted to gain under 4 meV more in the first or 8 meV in the second, and that gain is counted. One that runs out of steps may have up to 50 meV left. The size correction (after Kumagai and Oba) uses a static permittivity of 4.7 to 9.2 by axis. Of three sites it is on the one that is lowest at a charge of +1, by 0.19 and 0.88 eV in PBEsol. Its other charges were started only there, and on another site its levels may differ.", "In our tests on seven alkali halides, DD-RSH-CAM's gap was within 0.45 eV of the measured one in five, and 0.8 and 1.3 eV too wide in the two fluorides. So this gap may be too wide, and levels may lie nearer one edge or both than is given.", "The remaining notes are on the crystal's structure and ground state.", "The gap of a halide in r²SCAN is typically 25 to 35% too narrow, by our tests."], "caution": "Some of these results are doubtful; see the notes after them.", "structure": {"cell": {"a": 9.325, "b": 6.735, "c": 7.945, "beta": 115.2}, "sites": [["Ca", "4e", 0, 0.4613, 0.25], ["In", "4a", 0, 0, 0], ["F", "4e", 0, 0.1044, 0.25], ["F", "8f", 0.0122, 0.3052, 0.9661], ["F", "8f", 0.2397, 0.025, 0.6255]], "relaxed_in": "r²SCAN", "starting_structure": "a calculated one, made by putting other elements into a structure from the Materials Project or the Crystallography Open Database and relaxing it with the learned potential PET-OMat"}, "values": {"host_band_gap_eV": 11.71, "stable_charges": [1, 0, -1], "further_charges_may_be_stable": true, "transition_levels": [{"charges": "+1/0", "above_valence_band_eV": 8.8, "below_conduction_band_eV": 2.91}, {"charges": "0/-1", "above_valence_band_eV": 9.14, "below_conduction_band_eV": 2.57}]}, "ground_state": {"method": "r²SCAN", "program": "our DFT code", "energy_above_hull_meV_per_atom": 32, "magnetic_order": "none"}, "notes_on_the_results": {"notes": ["VASP then ran DD-RSH-CAM on three of the defect's structures and on the perfect cell, with the atoms held. Those are the states that were stable in r²SCAN or might become so, and the hybrid hasn't tested any other charge. The valence-band top is the perfect cell's highest level, moved by r²SCAN's step from its k-point to the true top, and the gap of 11.7 eV is DD-RSH-CAM's by our DFT code. DD-RSH-CAM's share of exact exchange falls from 100% at short range to 49% at long range, which is the inverse of the crystal's electronic permittivity, and is half way between at 0.3 Å.", "As the Fermi level rises through the gap, the defect's charge seems to go from +1 to 0, then −1. (+1/0) lies 8.80 eV above the valence-band top and 2.91 eV below the conduction-band bottom. (0/−1) lies 9.14 eV above the valence-band top and 2.57 eV below the conduction-band bottom.", "Counting from the valence-band top, the study from r²SCAN's energies, in HSE06's gap of 7.4 eV, has (+1/0) at 5.53 eV; (0/−1) at 5.78 eV. That puts (+1/0) 1.84 eV and (0/−1) 1.59 eV below HSE06's conduction-band bottom.", "At a charge of +1, its nearest In (at first 2.03 Å away) moves about 0.3 Å outwards, and its nearest Ca (at first 2.20 Å away) moves about 0.2 Å outwards. At a charge of 0, with one unpaired electron and 70% of the atoms' spin on one In, its nearest In (at first 2.03 Å away) moves about 0.2 Å inwards, and its nearest Ca (at first 2.20 Å away) moves about 0.05 Å outwards. At a charge of −1, its nearest In (at first 2.03 Å away) moves about 0.6 Å inwards, and its nearest Ca (at first 2.20 Å away) moves about 0.1 Å inwards.", "At a charge of 0, DD-RSH-CAM leaves a force of 0.8 eV/Å, net of any in the perfect cell, on an atom, so that state might gain up to some tenths of an eV by relaxing.", "The study in r²SCAN has these doubts, which the hybrid hasn't tested. A separate search, for the crystal's doping limits, found this defect lower, with a formation energy at the valence-band top of 6.38 eV at a charge of −1, though perhaps on another site. So a stable charge or a level may be missing or wrong here.", "Another form of this crystal is 1 meV per atom lower, so this one may be unstable to a distortion that this supercell can't hold."]}, "run_times": {"this_property": ["Our DFT code, r²SCAN DFPT permittivity and Born charges with their ground state (14 atoms, 48 k-points, further k-points of its own for the field's response): 9 s on 16 vCPUs (AMD EPYC).", "Our DFT code, RPA@r²SCAN dielectric matrix at one q-point with its ground state (14 atoms, 3 k-points, 942 empty bands, 150 eV screening cutoff): 13 s on 16 vCPUs (Intel Xeon).", "Our DFT code, DD-RSH-CAM single point (14 atoms, 30 k-points): 66 s on 16 vCPUs (Intel Xeon).", "Our DFT code, DD-RSH-CAM's screened stand-in single point with band energies (14 atoms, 30 k-points, bands at 2 k-points): 1.9 min on 16 vCPUs (Intel Xeon).", "Our DFT code, r²SCAN single point (14 atoms, 48 k-points): 11 s on 4 vCPUs (Intel Xeon).", "Our DFT code, HSE06 single point with band energies (14 atoms, 30 k-points, bands at 2 k-points): 34 s on 16 vCPUs (AMD EPYC).", "Our DFT code, r²SCAN single point with band energies (14 atoms, 98 k-points, bands at 4 k-points): 17 s on 4 vCPUs (Intel Xeon).", "Our DFT code, r²SCAN DFPT Γ-point phonons, permittivity and Born charges with their ground state (14 atoms, 48 k-points, further k-points of its own for the field's response): 26 s on 16 vCPUs (AMD EPYC).", "pydefect, finite-size charge corrections, 10 runs: 2 to 3 s each on 4 vCPUs, summing to 24 s.", "Its runs, timed or not, include those on the perfect crystal, and the semilocal search for the defect's structures."]}}